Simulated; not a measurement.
{"formula": "La6IrO12", "space_group": "R-3", "property": "shifts of the vibrations at Γ with pressure", "method": {"name": "harmonic modes at Γ, from force constants by displacements in r²SCAN, in cells with 2% less and more volume, with the shape and atoms relaxed, in the same magnetic order", "program": "The DFT code, with our own scripts for the modes and their slopes", "known_error": "We haven't tested a magnet's slopes against measurement, but in 14 insulators without moments, half of 62 measured slopes, all under 10 cm⁻¹ per GPa, were met within 0.4."}, "notes": ["A Grüneisen parameter is −d ln ν/d ln V, and a slope is that times the frequency over the bulk modulus, both at zero pressure and 0 K.", "In our tests, two codes' Grüneisen parameters differed by up to 0.15 for lines above 170 cm⁻¹, and mostly by up to 0.4 for those from 90 to 150, and none under 90 was compared. For a line near 90 cm⁻¹ that pressure softens fast, they were −5.9 and −4.4.", "Polar modes are taken at their transverse frequencies.", "The magnetic order lowers the symmetry, and so splits some lines. Their means are given.", "The values leave out spin–orbit coupling.", "The remaining notes are on the crystal's structure and ground state.", "With spin–orbit coupling a gap in r²SCAN is usually too narrow, so it needn't be nearer the real one than the gap without.", "The magnetic orders were compared without spin–orbit coupling, which is strong on Ir, and can change which is lowest.", "r²SCAN can choose the wrong magnetic order, or give one to a crystal that really has none."], "caution": "The crystal's structure or ground state is in some doubt; see the notes after the results.", "structure": {"cell": {"a": 10.308, "c": 9.927}, "sites": [["La", "18f", 0.0478, 0.2557, 0.6489], ["Ir", "3a", 0, 0, 0], ["O", "18f", 0.0375, 0.228, 0.405], ["O", "18f", 0.0421, 0.1772, 0.8941]], "relaxed_in": "r²SCAN", "starting_structure": "a calculated one from the Alexandria database"}, "values": {"highest_mode_slope_cm-1_per_GPa": 5.1, "highest_mode_gruneisen_parameter": 0.99, "least_gruneisen_parameter_of_modes_from_50_cm-1": 0.56, "modes": [{"frequency_cm-1": 84, "symmetry": "Eg", "allowed_in": "Raman", "gruneisen_parameter": 1.5, "slope_cm-1_per_GPa": 1.0, "kinetic_energy_and_motion": "La 95%"}, {"frequency_cm-1": 96, "symmetry": "Au", "allowed_in": "infrared", "gruneisen_parameter": 2.0, "slope_cm-1_per_GPa": 1.5, "kinetic_energy_and_motion": "La 94%"}, {"frequency_cm-1": 106, "symmetry": "Ag", "allowed_in": "Raman", "gruneisen_parameter": 2.2, "slope_cm-1_per_GPa": 1.8, "kinetic_energy_and_motion": "La 98%"}, {"frequency_cm-1": 110, "symmetry": "Eu", "allowed_in": "infrared", "gruneisen_parameter": 1.7, "slope_cm-1_per_GPa": 1.5, "kinetic_energy_and_motion": "La 65%, Ir 25%"}, {"frequency_cm-1": 119, "symmetry": "Eg", "allowed_in": "Raman", "gruneisen_parameter": 2.4, "slope_cm-1_per_GPa": 2.2, "kinetic_energy_and_motion": "La 97%"}, {"frequency_cm-1": 122, "symmetry": "Eu", "allowed_in": "infrared", "gruneisen_parameter": 3.0, "slope_cm-1_per_GPa": 2.8, "kinetic_energy_and_motion": "La 56%, Ir 23%, O 21%"}, {"frequency_cm-1": 126, "symmetry": "Ag", "allowed_in": "Raman", "gruneisen_parameter": 1.0, "slope_cm-1_per_GPa": 0.9, "kinetic_energy_and_motion": "La 98%"}, {"frequency_cm-1": 129, "symmetry": "Au", "allowed_in": "infrared", "gruneisen_parameter": 3.0, "slope_cm-1_per_GPa": 3.0, "kinetic_energy_and_motion": "Ir 56%, La 29%, O 15%; shifts IrO₆ groups"}, {"frequency_cm-1": 167, "symmetry": "Ag", "allowed_in": "Raman", "gruneisen_parameter": 2.4, "slope_cm-1_per_GPa": 3.1, "kinetic_energy_and_motion": "La 67%, O 33%"}, {"frequency_cm-1": 172, "symmetry": "Eu", "allowed_in": "infrared", "gruneisen_parameter": 1.39, "slope_cm-1_per_GPa": 1.8, "kinetic_energy_and_motion": "La 94%"}, {"frequency_cm-1": 175, "symmetry": "Eg", "allowed_in": "Raman", "gruneisen_parameter": 2.88, "slope_cm-1_per_GPa": 3.9, "kinetic_energy_and_motion": "O 86%; turns IrO₆ groups"}, {"frequency_cm-1": 189, "symmetry": "Au", "allowed_in": "infrared", "gruneisen_parameter": 0.93, "slope_cm-1_per_GPa": 1.4, "kinetic_energy_and_motion": "La 95%"}, {"frequency_cm-1": 198, "symmetry": "Ag", "allowed_in": "Raman", "gruneisen_parameter": 1.13, "slope_cm-1_per_GPa": 1.7, "kinetic_energy_and_motion": "O 66%, La 34%; turns IrO₆ groups"}, {"frequency_cm-1": 214, "symmetry": "Eg", "allowed_in": "Raman", "gruneisen_parameter": 1.28, "slope_cm-1_per_GPa": 2.1, "kinetic_energy_and_motion": "La 79%, O 21%"}, {"frequency_cm-1": 246, "symmetry": "Eu", "allowed_in": "infrared", "gruneisen_parameter": 1.67, "slope_cm-1_per_GPa": 3.1, "kinetic_energy_and_motion": "O 97%; bends IrO₆ groups"}, {"frequency_cm-1": 269, "symmetry": "Au", "allowed_in": "infrared", "gruneisen_parameter": 1.64, "slope_cm-1_per_GPa": 3.4, "kinetic_energy_and_motion": "O 88%; stretches La–O"}, {"frequency_cm-1": 284, "symmetry": "Eg", "allowed_in": "Raman", "gruneisen_parameter": 1.56, "slope_cm-1_per_GPa": 3.4, "kinetic_energy_and_motion": "O 95%; stretches La–O"}, {"frequency_cm-1": 286, "symmetry": "Ag", "allowed_in": "Raman", "gruneisen_parameter": 1.29, "slope_cm-1_per_GPa": 2.8, "kinetic_energy_and_motion": "O 99%; stretches La–O"}, {"frequency_cm-1": 290, "symmetry": "Eu", "allowed_in": "infrared", "gruneisen_parameter": 1.61, "slope_cm-1_per_GPa": 3.6, "kinetic_energy_and_motion": "O 94%; stretches La–O"}, {"frequency_cm-1": 297, "symmetry": "Au", "allowed_in": "infrared", "gruneisen_parameter": 1.15, "slope_cm-1_per_GPa": 2.6, "kinetic_energy_and_motion": "O 97%; bends IrO₆ groups"}, {"frequency_cm-1": 308, "symmetry": "Eg", "allowed_in": "Raman", "gruneisen_parameter": 1.68, "slope_cm-1_per_GPa": 4.0, "kinetic_energy_and_motion": "O 93%; stretches La–O"}, {"frequency_cm-1": 316, "symmetry": "Eu", "allowed_in": "infrared", "gruneisen_parameter": 1.57, "slope_cm-1_per_GPa": 3.8, "kinetic_energy_and_motion": "O 88%; stretches La–O"}, {"frequency_cm-1": 341, "symmetry": "Au", "allowed_in": "infrared", "gruneisen_parameter": 0.56, "slope_cm-1_per_GPa": 1.5, "kinetic_energy_and_motion": "O 89%; bends IrO₆ groups"}, {"frequency_cm-1": 348, "symmetry": "Ag", "allowed_in": "Raman", "gruneisen_parameter": 0.94, "slope_cm-1_per_GPa": 2.5, "kinetic_energy_and_motion": "O 100%; bends IrO₆ groups"}, {"frequency_cm-1": 360, "symmetry": "Eu", "allowed_in": "infrared", "gruneisen_parameter": 0.75, "slope_cm-1_per_GPa": 2.1, "kinetic_energy_and_motion": "O 78%, Ir 20%; bends IrO₆ groups"}, {"frequency_cm-1": 363, "symmetry": "Au", "allowed_in": "infrared", "gruneisen_parameter": 1.86, "slope_cm-1_per_GPa": 5.2, "kinetic_energy_and_motion": "O 97%; stretches La–O"}, {"frequency_cm-1": 365, "symmetry": "Ag", "allowed_in": "Raman", "gruneisen_parameter": 1.64, "slope_cm-1_per_GPa": 4.6, "kinetic_energy_and_motion": "O 98%; stretches La–O"}, {"frequency_cm-1": 369, "symmetry": "Eg", "allowed_in": "Raman", "gruneisen_parameter": 0.63, "slope_cm-1_per_GPa": 1.8, "kinetic_energy_and_motion": "O 99%; bends IrO₆ groups"}, {"frequency_cm-1": 406, "symmetry": "Au", "allowed_in": "infrared", "gruneisen_parameter": 1.52, "slope_cm-1_per_GPa": 4.8, "kinetic_energy_and_motion": "O 97%; stretches La–O"}, {"frequency_cm-1": 439, "symmetry": "Ag", "allowed_in": "Raman", "gruneisen_parameter": 1.28, "slope_cm-1_per_GPa": 4.3, "kinetic_energy_and_motion": "O 99%; stretches La–O"}, {"frequency_cm-1": 483, "symmetry": "Eu", "allowed_in": "infrared", "gruneisen_parameter": 1.34, "slope_cm-1_per_GPa": 5.0, "kinetic_energy_and_motion": "O 95%; stretches La–O"}, {"frequency_cm-1": 484, "symmetry": "Eg", "allowed_in": "Raman", "gruneisen_parameter": 1.6, "slope_cm-1_per_GPa": 6.0, "kinetic_energy_and_motion": "O 100%; stretches La–O"}, {"frequency_cm-1": 525, "symmetry": "Au", "allowed_in": "infrared", "gruneisen_parameter": 1.1, "slope_cm-1_per_GPa": 4.5, "kinetic_energy_and_motion": "O 94%"}, {"frequency_cm-1": 527, "symmetry": "Eu", "allowed_in": "infrared", "gruneisen_parameter": 1.18, "slope_cm-1_per_GPa": 4.8, "kinetic_energy_and_motion": "O 97%; stretches La–O"}, {"frequency_cm-1": 566, "symmetry": "Eg", "allowed_in": "Raman", "gruneisen_parameter": 1.17, "slope_cm-1_per_GPa": 5.1, "kinetic_energy_and_motion": "O 99%; stretches La–O"}, {"frequency_cm-1": 673, "symmetry": "Ag", "allowed_in": "Raman", "gruneisen_parameter": 0.99, "slope_cm-1_per_GPa": 5.1, "kinetic_energy_and_motion": "O 100%; stretches Ir–O symmetrically"}], "bulk_modulus_GPa": 130, "percent_change_of_axes_for_1_percent_of_volume": {"a": 0.33, "c": 0.35}}, "ground_state": {"method": "r²SCAN", "program": "dft", "energy_above_hull_meV_per_atom": 0, "magnetic_order": "antiferromagnetic"}, "notes_on_the_results": {"notes": ["A separate calculation of its harmonic spectrum, by frozen waves, found no imaginary mode at its own wavevectors.", "The remaining notes are on the crystal's structure and ground state.", "The ground state's band edges weren't searched for again with spin–orbit coupling, so its gap with that may be too wide.", "Without a U, the gap in r²SCAN of a compound with moments on an open d shell can be several times too narrow."]}, "run_times": {"this_property": ["r²SCAN relaxation in a fixed cell, 9 runs (38 atoms, 72 k-points, spin-polarised): from 86 s (3 steps) to 3.0 min (5 steps) on 16 vCPUs (AMD EPYC), summing to 19 min.", "r²SCAN finite-difference Γ-point phonons with their ground state, 3 runs (38 atoms, 40 k-points, spin-polarised): 26 to 46 min each on 16 vCPUs (AMD EPYC), summing to 98 min.", "Together these used 31 vCPU-hours."]}}